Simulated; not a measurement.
{"material": "amorphous SiO₂/largely crystalline HfO₂ with an oxide layer of 75% Sn and 25% W", "family": "dipole layers between amorphous silica and largely crystalline hafnia", "design": {"dopant": "Sn", "codopant": "W", "share": 25}, "added_cations_1e14_per_cm2": {"Sn": 5.44, "W": 1.81}, "method": "Learned potentials made this structure. NEP89 quenched the two films, and PET-MAD relaxed them, and then, with every mass set to 25 u, melted the middle of the stack at 5000 K, held it at 3200 K for 4.5 ps, cooled it to 1400 K in 9 ps and then to 100 K, and relaxed it. r²SCAN at 500 eV (PAW, Γ point, dipole correction) then relaxed it for up to 12 steps, towards 0.12 eV/Å. Atoms tagged 0 stayed where the potentials put them, and those tagged 2 moved as one body. The undoped stacks' and crystalline oxides' values were calculated beforehand in the DFT code, with the same PAW files. A threshold shift is the vacuum step of a blank, which is the same stack with a layer of HfO₂, less this stack's.", "check_against_measurements": "This method missed its check: for six elements, differences between mean shifts were 0.32 V off, where 0.25 was allowed and predicting no change gives 0.44. That supports a large change's direction, and not its size. The other quantities are unchecked. No measured shift was compared for Sn. No measured shift was compared for W.", "limits": "There is no silicon channel, gate metal or fixed charge, and the layer was put at the interface by hand. The potentials have no explicit long-range electrostatics. PET-MAD's energies favour large dipoles more than r²SCAN's do, so it probably exaggerates differences between layers. The slab's free faces can set its gap. The melt's height is fixed by an assumed volume for each oxide, which the added thickness mostly repeats.", "note": "This is one small glass. Its step scatters from glass to glass by 0.6 to 1.2 V, depending on the layer, so only the mean of many is a prediction. A state's shares are as the DFT code divides it among the atoms, and another division would give other shares.", "zero_of_the_shifts": "The blank only adds HfO₂ to HfO₂, which should shift nothing, yet its vacuum step lies 0.26 ± 0.05 V from that of the stack with no layer, for an unknown cause. So the zero of these shifts is unsure by about that much, and those from the blank were mostly more negative than the measured ones. This layer's mean shift is negative from the blank and positive from the stack with no layer, so the calculation doesn't show which way it moves a threshold.", "threshold_shift_of_all_cells_V": {"mean": -0.111, "standard_error": 0.076, "cells": 116, "mean_from_the_stack_with_no_layer": 0.153}, "r2SCAN": {"vacuum_step_hafnia_less_silica_eV": -0.995, "slab_gap_eV": 2.911, "highest_filled_state_shares": {"Si": 0.0, "O": 0.95, "Hf": 0.05, "Sn": 0.0, "W": 0.0}, "lowest_empty_state_shares": {"Si": 0.02, "O": 0.51, "Hf": 0.02, "Sn": 0.24, "W": 0.21}, "threshold_shift_V": -0.98, "largest_force_left_eV_per_angstrom": 0.101, "dopants": {"Sn": {"effective_coordination_number": 5.17, "oxygen_bond_angstrom": 2.029, "share_of_its_oxygens_on_Si": 0.41, "share_of_its_oxygens_on_Hf": 0.41}, "W": {"effective_coordination_number": 3.95, "oxygen_bond_angstrom": 1.787, "share_of_its_oxygens_on_Si": 0.0, "share_of_its_oxygens_on_Hf": 0.62}}, "Si_O_Si_bridges": 42, "oxygens_on_one_Si": 12, "O_O_bonds": 0}, "structure_from_the_learned_potentials": {"cell_angstrom": [10.5, 10.5, 30.0], "elements": "Si Si O O O Si O Si Si O O Si O O Si O O O O O O Si O O Si Si Si Si O O O Si O O O O Si O Si O O O O O Si O O O Si O O Si O Si O O Si O O O Si O Si O O O O O Si O Si O O O O Hf O Hf O Hf O O Hf O Hf Hf O O Hf O O O Hf O Hf O Hf O O O Hf O Hf O Hf Hf O Hf O O O O O O O O O O O O Hf O O O O Hf Hf O O Hf O O O Hf Hf Hf O Hf O O Hf O O O Sn O O O O O O O Sn O O Sn O W Sn O O O O O O O W Sn O Sn", "tags": "01101100010001111011011010111101100111011111110010010011101000001100010021211111222212222112121221111122111221211121212122121212122221222111221111111111111111111111111111", "positions_angstrom": [[5.265, 9.789, 6.429], [7.629, 5.7, 9.523], [6.987, 5.954, 16.172], [4.364, 3.748, 6.834], [8.67, 5.051, 10.612], [10.314, 2.764, 13.01], [2.082, 4.79, 7.484], [4.171, 7.804, 8.442], [0.012, 1.104, 7.156], [4.682, 10.43, 11.524], [4.382, 6.175, 8.161], [0.307, 8.926, 6.164], [2.952, 1.602, 7.639], [2.516, 10.355, 12.93], [8.125, 9.206, 10.904], [4.52, 5.775, 14.998], [3.414, 4.875, 12.644], [5.263, 8.869, 7.806], [9.381, 2.453, 10.226], [6.905, 2.299, 10.78], [6.665, 4.502, 8.954], [5.167, 9.008, 10.973], [1.792, 2.94, 9.372], [0.81, 10.486, 6.267], [1.243, 0.264, 13.85], [8.231, 9.89, 6.401], [7.397, 6.242, 17.709], [6.775, 7.174, 12.09], [7.764, 4.92, 18.612], [4.896, 3.967, 16.909], [0.596, 0.721, 8.654], [3.163, 5.652, 14.027], [0.563, 1.349, 12.833], [3.448, 6.298, 5.793], [4.139, 8.991, 5.503], [6.966, 6.165, 13.306], [3.279, 0.678, 11.742], [7.907, 4.29, 14.616], [2.056, 1.378, 8.972], [5.382, 7.974, 12.203], [9.207, 8.438, 9.964], [8.657, 7.215, 17.698], [6.752, 6.594, 10.554], [2.174, 3.429, 17.278], [9.872, 3.987, 10.436], [3.448, 2.224, 12.157], [1.498, 8.148, 5.373], [10.365, 4.466, 8.96], [8.334, 1.774, 11.256], [6.758, 9.815, 5.742], [2.825, 8.132, 7.584], [6.008, 3.308, 9.873], [8.307, 6.558, 8.253], [2.994, 7.885, 5.976], [4.124, 8.245, 9.98], [2.612, 0.596, 10.254], [4.333, 3.572, 12.348], [8.932, 0.849, 6.792], [8.708, 2.381, 12.748], [9.318, 9.075, 5.475], [3.603, 5.219, 7.054], [0.397, 2.699, 7.045], [4.455, 2.186, 7.44], [5.073, 0.924, 6.603], [5.001, 3.97, 10.925], [0.182, 3.897, 11.883], [5.297, 2.321, 8.839], [10.45, 8.149, 7.582], [1.056, 3.74, 8.154], [6.622, 9.312, 10.287], [9.045, 8.014, 8.412], [8.076, 9.159, 7.834], [1.998, 5.71, 24.567], [0.436, 9.656, 18.93], [8.993, 5.71, 24.564], [9.304, 8.432, 19.206], [8.014, 8.248, 12.212], [3.935, 5.916, 20.526], [0.404, 9.404, 14.283], [7.342, 0.416, 20.298], [8.987, 2.901, 24.623], [1.992, 0.46, 24.573], [0.244, 1.752, 24.201], [0.248, 0.498, 22.618], [8.893, 3.262, 19.145], [9.0, 9.589, 23.104], [8.998, 0.461, 24.575], [0.244, 3.224, 22.815], [3.746, 7.0, 24.2], [8.858, 4.442, 20.942], [3.505, 7.512, 19.386], [5.495, 8.15, 24.627], [7.061, 5.939, 20.536], [5.491, 0.459, 24.56], [2.019, 8.424, 18.354], [7.253, 0.493, 22.617], [1.996, 4.337, 23.096], [2.559, 7.139, 13.796], [0.668, 7.212, 19.395], [9.168, 1.639, 20.269], [5.516, 2.102, 17.934], [5.394, 10.072, 20.972], [8.991, 4.335, 23.098], [7.231, 5.746, 22.617], [0.077, 5.7, 20.522], [3.572, 0.562, 20.475], [6.731, 2.489, 16.156], [5.488, 4.34, 23.1], [1.998, 2.902, 24.624], [8.67, 10.0, 17.435], [1.996, 8.152, 24.625], [2.024, 9.814, 21.012], [1.965, 1.892, 20.86], [5.946, 0.284, 18.708], [7.25, 8.47, 22.815], [2.616, 9.103, 16.259], [5.491, 5.708, 24.578], [9.181, 9.781, 20.923], [3.733, 0.491, 22.612], [7.045, 2.368, 19.275], [5.496, 9.581, 23.096], [5.488, 2.9, 24.624], [10.362, 3.106, 14.612], [3.746, 8.466, 22.807], [8.886, 6.941, 20.541], [3.74, 1.75, 24.193], [2.15, 3.298, 19.379], [3.742, 3.214, 22.799], [3.384, 4.928, 18.851], [7.245, 6.999, 24.201], [0.248, 8.47, 22.805], [0.25, 5.747, 22.612], [7.238, 3.22, 22.805], [0.408, 0.548, 20.407], [0.248, 7.004, 24.195], [1.997, 9.588, 23.098], [3.75, 5.743, 22.616], [5.35, 8.68, 19.224], [3.99, 2.233, 19.302], [5.537, 7.258, 20.911], [7.241, 1.754, 24.196], [9.0, 8.15, 24.627], [9.465, 2.708, 17.118], [0.239, 4.224, 19.171], [0.867, 2.188, 16.61], [2.035, 4.819, 20.973], [3.48, 9.87, 18.817], [8.146, 8.382, 15.12], [9.108, 0.655, 15.05], [8.578, 0.195, 11.29], [2.234, 4.795, 15.038], [5.509, 4.638, 20.918], [8.362, 6.332, 14.687], [5.354, 8.669, 17.114], [10.271, 6.401, 14.676], [8.509, 2.554, 15.337], [0.172, 8.568, 16.641], [4.331, 9.769, 16.13], [3.208, 5.09, 16.806], [6.19, 6.732, 18.665], [1.632, 0.998, 15.265], [7.359, 9.004, 19.535], [2.124, 6.791, 16.944], [0.994, 1.654, 18.579], [4.886, 9.642, 14.532], [4.425, 1.009, 16.565], [9.276, 9.521, 15.872], [1.283, 7.614, 15.195], [5.366, 3.316, 13.556], [5.917, 4.272, 15.195]]}, "structure_after_r2SCAN": {"cell_angstrom": [10.5, 10.5, 30.0], "elements": "Si Si O O O Si O Si Si O O Si O O Si O O O O O O Si O O Si Si Si Si O O O Si O O O O Si O Si O O O O O Si O O O Si O O Si O Si O O Si O O O Si O Si O O O O O Si O Si O O O O Hf O Hf O Hf O O Hf O Hf Hf O O Hf O O O Hf O Hf O Hf O O O Hf O Hf O Hf Hf O Hf O O O O O O O O O O O O Hf O O O O Hf Hf O O Hf O O O Hf Hf Hf O Hf O O Hf O O O Sn O O O O O O O Sn O O Sn O W Sn O O O O O O O W Sn O Sn", "tags": "01101100010001111011011010111101100111011111110010010011101000001100010021211111222212222112121221111122111221211121212122121212122221222111221111111111111111111111111111", "positions_angstrom": [[5.265, 9.789, 6.429], [7.604, 5.718, 9.505], [6.824, 6.113, 16.021], [4.364, 3.748, 6.834], [8.65, 5.102, 10.601], [10.268, 2.842, 12.996], [2.082, 4.79, 7.484], [4.171, 7.804, 8.442], [0.012, 1.104, 7.156], [4.657, 10.476, 11.529], [4.382, 6.175, 8.161], [0.307, 8.926, 6.164], [2.952, 1.602, 7.639], [2.452, 10.424, 12.91], [8.099, 9.246, 10.888], [4.408, 5.9, 14.827], [3.304, 4.942, 12.511], [5.263, 8.869, 7.806], [9.34, 2.496, 10.236], [6.859, 2.342, 10.804], [6.665, 4.502, 8.954], [5.133, 9.061, 10.961], [1.795, 2.94, 9.368], [0.81, 10.486, 6.267], [1.154, 0.336, 13.787], [8.231, 9.89, 6.401], [7.222, 6.401, 17.561], [6.726, 7.203, 12.022], [7.59, 5.076, 18.447], [4.77, 4.122, 16.763], [0.596, 0.721, 8.654], [3.054, 5.769, 13.867], [0.503, 1.433, 12.769], [3.448, 6.298, 5.793], [4.139, 8.991, 5.503], [6.917, 6.163, 13.206], [3.25, 0.718, 11.735], [7.857, 4.394, 14.6], [2.056, 1.378, 8.972], [5.344, 8.009, 12.174], [9.189, 8.476, 9.957], [8.491, 7.366, 17.546], [6.701, 6.633, 10.486], [2.008, 3.581, 17.128], [9.843, 4.03, 10.431], [3.392, 2.273, 12.117], [1.498, 8.148, 5.373], [10.365, 4.466, 8.96], [8.291, 1.816, 11.263], [6.758, 9.815, 5.742], [2.825, 8.132, 7.584], [5.979, 3.33, 9.866], [8.307, 6.558, 8.253], [2.994, 7.885, 5.976], [4.096, 8.288, 9.966], [2.601, 0.592, 10.247], [4.244, 3.646, 12.27], [8.932, 0.849, 6.792], [8.654, 2.458, 12.746], [9.318, 9.075, 5.475], [3.603, 5.219, 7.054], [0.397, 2.699, 7.045], [4.455, 2.186, 7.44], [5.073, 0.924, 6.603], [4.926, 4.015, 10.849], [0.149, 3.966, 11.872], [5.297, 2.321, 8.839], [10.45, 8.149, 7.582], [1.056, 3.74, 8.154], [6.592, 9.357, 10.28], [9.045, 8.014, 8.412], [8.076, 9.159, 7.834], [1.837, 5.896, 24.404], [0.286, 9.808, 18.774], [8.833, 5.896, 24.401], [9.15, 8.586, 19.066], [7.976, 8.258, 12.173], [3.78, 6.082, 20.363], [0.29, 9.48, 14.152], [7.183, 0.584, 20.141], [8.826, 3.086, 24.46], [1.832, 0.645, 24.41], [0.084, 1.937, 24.038], [0.088, 0.684, 22.454], [8.717, 3.429, 19.019], [8.839, 9.775, 22.941], [8.838, 0.647, 24.412], [0.083, 3.41, 22.652], [3.585, 7.186, 24.036], [8.696, 4.612, 20.781], [3.354, 7.673, 19.22], [5.334, 8.336, 24.463], [6.899, 6.122, 20.383], [5.33, 0.645, 24.397], [1.862, 8.576, 18.197], [7.092, 0.678, 22.454], [1.836, 4.523, 22.933], [2.433, 7.244, 13.618], [0.519, 7.361, 19.237], [9.017, 1.808, 20.119], [5.361, 2.252, 17.794], [5.235, 10.249, 20.805], [8.83, 4.521, 22.934], [7.071, 5.932, 22.454], [-0.071, 5.854, 20.359], [3.409, 0.724, 20.311], [6.577, 2.588, 16.011], [5.328, 4.525, 22.937], [1.837, 3.088, 24.461], [8.523, 10.121, 17.299], [1.835, 8.338, 24.462], [1.866, 9.98, 20.843], [1.806, 2.067, 20.72], [5.812, 0.437, 18.542], [7.089, 8.656, 22.651], [2.517, 9.195, 16.078], [5.33, 5.894, 24.415], [9.028, 9.951, 20.756], [3.573, 0.676, 22.449], [6.878, 2.522, 19.152], [5.335, 9.767, 22.933], [5.327, 3.086, 24.461], [10.293, 3.181, 14.592], [3.586, 8.652, 22.644], [8.735, 7.098, 20.387], [3.58, 1.936, 24.03], [1.998, 3.456, 19.233], [3.582, 3.4, 22.636], [3.237, 5.077, 18.692], [7.084, 7.185, 24.038], [0.088, 8.656, 22.641], [0.089, 5.933, 22.449], [7.077, 3.406, 22.642], [0.252, 0.716, 20.246], [0.088, 7.189, 24.032], [1.836, 9.774, 22.935], [3.589, 5.929, 22.452], [5.197, 8.849, 19.059], [3.831, 2.382, 19.145], [5.38, 7.432, 20.751], [7.08, 1.939, 24.032], [8.84, 8.336, 24.464], [9.306, 2.8, 17.025], [0.078, 4.364, 19.023], [0.713, 2.316, 16.485], [1.881, 4.993, 20.807], [3.327, 10.034, 18.637], [8.019, 8.471, 14.983], [9.001, 0.742, 14.935], [8.538, 0.236, 11.3], [2.115, 4.928, 14.882], [5.354, 4.816, 20.753], [8.282, 6.427, 14.602], [5.264, 8.861, 16.953], [10.181, 6.503, 14.546], [8.373, 2.618, 15.246], [0.058, 8.68, 16.51], [4.204, 9.935, 15.984], [3.067, 5.214, 16.652], [6.007, 6.893, 18.498], [1.495, 1.053, 15.214], [7.204, 9.154, 19.39], [1.981, 6.904, 16.799], [0.889, 1.782, 18.436], [4.816, 9.846, 14.402], [4.242, 1.176, 16.434], [9.149, 9.604, 15.758], [1.189, 7.725, 15.048], [5.294, 3.434, 13.467], [5.827, 4.426, 15.078]]}, "run_times": ["melt and quench of 2 cells with the learned potential PET-MAD, 64 runs (170 atoms): 2,104 to 5,144 s each on 4 vCPUs (AMD EPYC, Intel Xeon).", "r²SCAN relaxation, 128 runs (170 atoms): 124 to 938 s each on 16 vCPUs (AMD EPYC, Intel Xeon).", "HSE06 single point, 3 runs (170 atoms): 432 to 1,078 s each on 16 vCPUs (AMD EPYC, Intel Xeon)."]}